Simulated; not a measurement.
{"formula": "KDy2Cl7", "space_group": "P2_1/c", "property": "electric field gradients and quadrupole couplings", "method": {"name": "r²SCAN+rVV10", "program": "our DFT code", "known_error": "In our tests on 74 crystals, 83 quadrupole couplings of various elements lay typically 10% from the measured ones, and within 25% four times in five, though small ones can be far off."}, "notes": ["The gradients are for atoms at rest. Vzz is the tensor's principal value of largest size. A coupling is the size of eQVzz/h, for the isotope's tabulated quadrupole moment Q (Stone, IAEA, INDC(NDS)-0833, 2021). A site's number counts its element's sites in the structure's order.", "Any hyperfine field from the 4f moments of Dy is left out.", "The remaining notes are on the crystal's structure and ground state.", "Dy is calculated as trivalent, with its 4f electrons held in the core, so their moment and levels are left out. Its PAW file is pslibrary's, regenerated with an added f projector that was set by agreement with VASP.", "The gap in r²SCAN+rVV10 is usually too narrow, but the 4f levels that are left out, above all Pr's and Tb's, can really lie inside a wide gap, and make the real one narrower still."], "caution": "Some of these results are doubtful; see the notes after them.", "structure": {"cell": {"a": 6.821, "b": 12.524, "c": 12.46, "beta": 89.74}, "sites": [["K", "4e", 0.1987, 0.2094, 0.4591], ["Dy", "4e", 0.2128, 0.5366, 0.2624], ["Dy", "4e", 0.2903, 0.6611, 0.7535], ["Cl", "4e", -0.0068, 0.7087, 0.3198], ["Cl", "4e", 0.0437, 0.5706, 0.6134], ["Cl", "4e", 0.0783, 0.522, 0.8718], ["Cl", "4e", 0.2638, 0.6847, 0.0995], ["Cl", "4e", 0.4369, 0.0667, 0.6215], ["Cl", "4e", 0.4401, 0.0916, 0.885], ["Cl", "4e", 0.4849, 0.6715, 0.335]], "relaxed_in": "r²SCAN+rVV10", "starting_structure": "a calculated one from the Materials Project"}, "values": {"sites": {"K": {"Vzz_1e21_V_per_m2": 0.85, "asymmetry": 0.63, "isotope": "39K", "quadrupole_coupling_size_MHz": 1.24, "highest_NQR_line_MHz": 0.657}, "Dy1": {"Vzz_1e21_V_per_m2": null}, "Dy2": {"Vzz_1e21_V_per_m2": null}, "Cl1": {"Vzz_1e21_V_per_m2": -3.83, "asymmetry": 0.33, "Vzz_axis": "at 88° to its shortest bond (to Dy)", "isotope": "35Cl", "quadrupole_coupling_size_MHz": 7.57, "highest_NQR_line_MHz": 3.85}, "Cl2": {"Vzz_1e21_V_per_m2": 3.87, "asymmetry": 0.97, "isotope": "35Cl", "quadrupole_coupling_size_MHz": 7.65, "highest_NQR_line_MHz": 4.38}, "Cl3": {"Vzz_1e21_V_per_m2": 3.77, "asymmetry": 0.68, "Vzz_axis": "at 35° to its shortest bond (to Dy)", "isotope": "35Cl", "quadrupole_coupling_size_MHz": 7.44, "highest_NQR_line_MHz": 4.0}, "Cl4": {"Vzz_1e21_V_per_m2": -4.61, "asymmetry": 0.11, "Vzz_axis": "at 85° to its shortest bond (to Dy)", "isotope": "35Cl", "quadrupole_coupling_size_MHz": 9.1, "highest_NQR_line_MHz": 4.56}, "Cl5": {"Vzz_1e21_V_per_m2": -4.97, "asymmetry": 0.56, "Vzz_axis": "at 82° to its shortest bond (to Dy)", "isotope": "35Cl", "quadrupole_coupling_size_MHz": 9.81, "highest_NQR_line_MHz": 5.16}, "Cl6": {"Vzz_1e21_V_per_m2": -3.94, "asymmetry": 0.96, "Vzz_axis": "at 88° to its shortest bond (to Dy)", "isotope": "35Cl", "quadrupole_coupling_size_MHz": 7.77, "highest_NQR_line_MHz": 4.44}, "Cl7": {"Vzz_1e21_V_per_m2": -3.71, "asymmetry": 0.21, "Vzz_axis": "at 89° to its shortest bond (to Dy)", "isotope": "35Cl", "quadrupole_coupling_size_MHz": 7.33, "highest_NQR_line_MHz": 3.69}}}, "ground_state": {"method": "r²SCAN+rVV10", "program": "our DFT code", "energy_above_hull_meV_per_atom": 0, "magnetic_order_without_4f_moments": "none"}, "notes_on_the_results": {"notes": ["In 10²¹ V/m², Vzz comes out as +5.12 (asymmetry 0.88) at Dy1 and +4.49 (asymmetry 0.99) at Dy2. That isn't given as a value, since the 4f electrons are frozen as a round shell, which leaves out their own gradient.", "By Löwdin's projections, Cl4's p orbital along the axis of Vzz holds 1.90 electrons, and the two across it 1.80 each on average; Cl5's p orbital along the axis of Vzz holds 1.88 electrons, and the two across it 1.80 each on average; Cl6's p orbital along the axis of Vzz holds 1.88 electrons, and the two across it 1.80 each on average. These counts move charge from anions to cations, so they compare only between sites with like neighbours, and to about 0.03 electron. In our tests an imbalance of under 0.2 electron followed the gradient poorly.", "Where the asymmetry is near 1, Vzz's sign and axis say little."]}, "run_times": {"this_property": ["Our DFT code, r²SCAN+rVV10 single point with electric field gradients (40 atoms, 45 k-points): 32 s on 16 vCPUs (AMD EPYC).", "Our DFT code, r²SCAN+rVV10 single point (40 atoms, 45 k-points): 58 s on 16 vCPUs (AMD EPYC).", "Together these used 24 vCPU-minutes."]}}